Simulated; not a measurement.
{"formula": "SrZn11", "space_group": "I4_1/amd", "property": "optical response and colour of a metal", "method": {"name": "r²SCAN", "program": "dft", "known_error": "In our tests on 21 metals, its reflectance near 633 nm missed the measured one by 4 percentage points in the median, but by 19 to 28 in copper, TiN and AuAl₂, and in an earlier test by 38 in VN."}, "notes": ["The spectrum is that of independent particles, without local fields or spin–orbit coupling. The free electrons' damping isn't calculated, but taken as 0.1 eV. The transitions between bands are smeared by 0.1 eV, and their lifetimes, which would smooth peaks and dips, are left out.", "A reflectance is a flat surface's at normal incidence, and the colour is that of its mirror reflection in daylight. They and ε are means over polarisations. The film is free-standing and has that mean ε, and the sunlight is AM1.5G. The sphere is far smaller than the wavelength, and a value for a range is a mean over photon energy.", "The lowest plasmon is taken as the first energy at which ε₁ rises through zero with an ε₂ under 2, or under 5 if that zero is sharp. The strongest peak of energy loss can lie far higher. Over 8 eV ε₁ often grazes zero, so the plasmon can be many eV wide, and another zero could have counted. Its energy hasn't been tested against measurement."], "structure": {"origin_choice": 2, "cell": {"a": 10.594, "c": 6.801}, "sites": [["Sr", "4a", 0, 0.75, 0.125], ["Zn", "4b", 0, 0.25, 0.375], ["Zn", "8d", 0, 0, 0.5], ["Zn", "32i", 0.1231, 0.0431, 0.1817]], "relaxed_in": "r²SCAN", "starting_structure": "a measured one from the Crystallography Open Database"}, "values": {"unscreened_plasma_energy_of_free_electrons_eV": 4.21, "least_unscreened_plasma_energy_over_polarisations_eV": 3.88, "polarisation_of_plasmon_and_onset": "across c", "lowest_plasmon_eV": 11.7, "interband_onset_eV": null, "reflectance_percent": {"450 nm": 74, "550 nm": 75, "633 nm": 73, "650 nm": 73}, "permittivity_at_633_nm": {"ε1": -18, "ε2": 48}, "interband_ε2": {"0.5 eV": 53, "0.75 eV": 56, "1 eV": 53, "1.25 eV": 57, "1.5 eV": 60, "2 eV": 46, "3 eV": 14, "5 eV": 3.3}, "plasmonic_quality_−ε1/ε2_at_633_nm": 0.38, "colour_CIELAB": {"L*": 89, "a*": -1, "b*": 0, "C*": 1}, "sunlight_absorbed_by_an_opaque_piece_percent": 29, "daylight_through_a_10_nm_film_percent": 9, "width_of_hyperbolic_range_eV": 0.0, "absorption_of_a_small_sphere_in_water_um2_per_um3": {"400 to 700 nm": 7.8, "700 to 1350 nm": 2.4}, "mean_interband_ε2_from_800_to_2500_nm": 56}, "ground_state": {"method": "r²SCAN", "program": "dft", "energy_above_hull_meV_per_atom": 16, "magnetic_order": "none"}, "notes_on_the_results": {"notes": ["The free electrons' plasma energy is 4.21 eV (4.4 across c and 3.9 along c). The plasmon is given for light polarised across c, where the crystal conducts best. That polarisation's ε₁ first rises through zero at 0.77 eV, but with an ε₂ of 62 that is too damped to count as a plasmon. The lowest zero that is sharp, or has little loss, is the plasmon at 11.70 eV.", "For light polarised across c, the ε₂ of the transitions between bands is already over 1 at 0.3 eV, the lowest energy that is looked at, so no onset is given. A clear window, in which it stays under 1 just above the plasmon, is looked for only where the plasmon lies under 5 eV.", "At 633 nm, depending on the polarisation, it reflects 72% across c and 75% along c, a contrast of 4 points by the unrounded values.", "The absorption of a small sphere of it in water has no strong, clear peak between 0.5 and 5 eV, but rises to 90 μm² per μm³ by 5 eV. The sphere's plasmon needs ε₁ near −3.5 and a small ε₂.", "From 0.51 eV to 0.76 eV, ε₁ is negative for one polarisation and positive for another, and that is the widest of several such stretches. But to count as hyperbolic it has to be larger in size than ε₂ in both, and no such range is 0.05 eV wide. Within that stretch it comes nearest at 0.54 eV, where ε is −10 + 74i across c and 7.9 + 46i along c."]}, "run_times": {"this_property": ["r²SCAN single point with independent-particle optics (24 atoms, 160 k-points, 125 empty bands): 61 min on 4 vCPUs (AMD EPYC)."]}}